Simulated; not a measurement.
{"formula": "Ba2ZnMoO6", "space_group": "Fm-3m", "property": "point defect", "of": {"defect": "Co on Zn's site"}, "method": {"name": "DD-RSH-CAM supercell at one k-point, with the atoms held where r²SCAN left them after a search in PBEsol, and corrected for its size", "program": "VASP 6.6.1, with our DFT code for the band gap and the permittivities, and pydefect 0.10.1 for the correction", "known_error": "Only four levels of V to Ni in semiconductors were checked, which were 0.5 eV from measured ones on average and up to 1.2."}, "notes": ["VASP then ran DD-RSH-CAM on five of the defect's structures and on the perfect cell, with the atoms held. Those are the states that were stable in r²SCAN or might become so, with any other spin that lay lowest in PBEsol but that neither of the two could hold, and the hybrid hasn't tested any other charge. The valence-band top is the perfect cell's highest level, moved by r²SCAN's step from its k-point to the true top, and the gap of 4.5 eV is DD-RSH-CAM's by our DFT code. DD-RSH-CAM's share of exact exchange falls from 100% at short range to 20% at long range, which is the inverse of the crystal's electronic permittivity, and is half way between at 0.3 Å. Where a band edge is made of d levels whose shell isn't full, DD-RSH-CAM's gap can be far too wide: by 1 to 3 eV in the monoxides from MnO to NiO (Liu et al., 2020, J. Phys.: Condens. Matter 32, 015502). In our tests it is 0.7 eV too wide in TiO₂, whose shell is empty, and in LiCoO₂, whose cobalt has no moment, it is 6.5 eV where HSE06 gives 4.2.", "Where Co has a partly filled d or f shell, its levels are less sure, since its structures and spins come from semilocal functionals, and a hybrid too can misplace such a shell.", "The remaining notes are on the crystal's structure and ground state.", "The gap in r²SCAN is typically 20 to 30% too narrow, by our tests."], "caution": "Some of these results are doubtful; see the notes after them.", "values": {"host_band_gap_eV": 4.5, "stable_charges": [3, 1, 0, -1], "further_charges_may_be_stable": true, "transition_levels": [{"charges": "+3/+1", "above_valence_band_eV": 1.13, "below_conduction_band_eV": 3.38}, {"charges": "+1/0", "above_valence_band_eV": 2.24, "below_conduction_band_eV": 2.27}, {"charges": "0/-1", "above_valence_band_eV": 4.17, "below_conduction_band_eV": 0.34}]}, "structure": {"cell": {"a": 8.111}, "sites": [["Ba", "8c", 0.25, 0.25, 0.25], ["Zn", "4a", 0, 0, 0], ["Mo", "4b", 0.5, 0.5, 0.5], ["O", "24e", 0.2626, 0, 0]], "relaxed_in": "r²SCAN", "starting_structure": "a calculated one from the Materials Cloud three-dimensional crystals database, as copied in the data set Massive Atomic Diversity"}, "ground_state": {"method": "r²SCAN", "program": "our DFT code", "energy_above_hull_meV_per_atom": 0, "magnetic_order": "none"}, "notes_on_the_results": {"notes": ["Charges from +3 to −1 were calculated, in a supercell of 60 atoms whose images lie 9.9 Å apart. There, at one mean-value k-point, away from Γ, VASP relaxed 25 defect structures with PBEsol, and then, with r²SCAN, the best at each charge that the defect held. A relaxation stops, often at its first step in the second functional, once it is predicted to gain under 4 meV more in the first or 8 meV in the second, and that gain is counted. One that runs out of steps may have up to 50 meV left. The size correction (after Kumagai and Oba) uses a static permittivity of 39.", "As the Fermi level rises through the gap, the defect's charge goes from +3 to +1, then 0, then −1. (+3/+1) lies 1.13 eV above the valence-band top and 3.38 eV below the conduction-band bottom. It takes more than one electron at once (negative U), and there the charge +2 lies 0.25 eV higher. (+1/0) lies 2.24 eV above the valence-band top and 2.27 eV below the conduction-band bottom. (0/−1) lies 4.17 eV above the valence-band top and 0.34 eV below the conduction-band bottom.", "Counting from the valence-band top, the study from r²SCAN's energies, in HSE06's gap of 3.6 eV, has (+3/+2) at 1.48 eV; (+2/+1) at 1.70 eV; (+1/0) at 2.04 eV; (0/−1) at 3.05 eV. That puts (+3/+2) 2.14 eV, (+2/+1) 1.92 eV, (+1/0) 1.59 eV and (0/−1) 0.58 eV below HSE06's conduction-band bottom.", "At a charge of +1, with four unpaired electrons and 83% of the atoms' spin on one Co, it has 6 O at 1.90 to 2.13 Å, where Zn had 6 O at 2.13 Å. At a charge of 0, with three unpaired electrons and 93% of the atoms' spin on one Co, it has 6 O at 2.10 to 2.13 Å, where Zn had 6 O at 2.13 Å. At a charge of −1, with two unpaired electrons and 72% of the atoms' spin on one Co, it has 6 O at 2.12 Å, where Zn had 6 O at 2.13 Å. At a charge of +3, with two unpaired electrons and 68% of the atoms' spin on one Co, it has 6 O at 1.76 to 2.07 Å, where Zn had 6 O at 2.13 Å.", "At a charge of +3, DD-RSH-CAM leaves a force of 2.6 eV/Å, net of any in the perfect cell, on an atom, so that state might gain up to some tenths of an eV by relaxing.", "No charge more positive than +3 was calculated, though it may reach one, so a level may be missing. Only the nearest neighbours are listed, so longer bonds may be left out."]}, "run_times": {"this_property": ["Our DFT code, r²SCAN DFPT permittivity and Born charges with their ground state (10 atoms, 5×5×5 k-mesh, further k-points of its own for the field's response): 23 s on 4 vCPUs (AMD EPYC).", "Our DFT code, RPA@r²SCAN dielectric matrix at one q-point with its ground state (10 atoms, 4 k-points, 1,197 empty bands, 150 eV screening cutoff): 13 s on 16 vCPUs (AMD EPYC).", "Our DFT code, DD-RSH-CAM single point (10 atoms, 4×4×4 k-mesh): 17 s on 16 vCPUs (AMD EPYC).", "Our DFT code, DD-RSH-CAM's screened stand-in single point with band energies (10 atoms, 4×4×4 k-mesh, bands at 2 k-points): 28 s on 16 vCPUs (AMD EPYC).", "Our DFT code, r²SCAN single point (10 atoms, 4×4×4 k-mesh): 4 s on 4 vCPUs (Intel Xeon 6975P-C).", "Our DFT code, HSE06 single point with band energies (10 atoms, 4×4×4 k-mesh, bands at 2 k-points): 24 s on 16 vCPUs (AMD EPYC).", "Our DFT code, r²SCAN single point with band energies (10 atoms, 5×5×5 k-mesh, bands at 4 k-points): 4 s on 4 vCPUs (AMD EPYC).", "Our DFT code, r²SCAN DFPT Γ-point phonons, permittivity and Born charges with their ground state (10 atoms, 5×5×5 k-mesh, further k-points of its own for the field's response): 19 s on 16 vCPUs (AMD EPYC).", "pydefect, finite-size charge corrections, 33 runs: 2 to 3 s each on 4 vCPUs, summing to 68 s.", "Its runs, timed or not, include those on the perfect crystal, and the semilocal search for the defect's structures."]}}